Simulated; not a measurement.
{"formula": "C12H14CuN4O4", "space_group": "P2_1", "property": "effective masses", "method": {"name": "r²SCAN+rVV10 without spin–orbit coupling or phonons, as the bare bands' conductivity masses, averaged over each edge's carriers at 300 K", "program": "The DFT code and BoltzTraP2 26.3.1"}, "notes": ["A carrier's mass is the harmonic mean over directions.", "The distance to the next band is the least at one k-point, among the states within 0.1 eV of the edge.", "A density-of-states mass is that of one band with both spins which would hold as many carriers.", "The moments are held in their order, which a real crystal may have lost at 300 K. Another order, even of nearly the same energy, can halve or double a heavy mass.", "Values are capped at 50 mₑ. A heavier mass is only rough, and the interpolation's noise can make it far too light.", "Coordinates of k are in the reciprocal axes of the conventional cell.", "The remaining notes are on the crystal's structure and ground state.", "r²SCAN binds monovalent Cu in oxides too weakly against divalent Cu and the metal, by about 0.1 eV for each Cu atom in our test against measurement. So it makes Cu₂O unstable against CuO and Cu, though the real one is stable.", "Without a U, the gap in r²SCAN+rVV10 of a compound with moments on an open d shell can be several times too narrow.", "r²SCAN+rVV10 can choose the wrong magnetic order, or give one to a crystal that really has none."], "caution": "Some of these results are doubtful; see the notes after them.", "structure": {"cell": {"a": 7.416, "b": 9.411, "c": 9.482, "beta": 89.95}, "sites": [["Cu", "2a", 0.2348, 0.0023, 0.2477], ["C", "2a", 0.0009, 0.1918, 0.7074], ["C", "2a", 0.098, 0.6798, 0.7937], ["C", "2a", 0.0882, 0.497, 0.9336], ["C", "2a", 0.1801, 0.0732, 0.5188], ["C", "2a", 0.191, 0.158, 0.656], ["C", "2a", 0.2442, 0.5671, 0.9617], ["C", "2a", 0.2708, 0.4046, 0.5657], ["C", "2a", 0.329, 0.9117, 0.9799], ["C", "2a", 0.3902, 0.7913, 0.8795], ["C", "2a", 0.414, 0.4927, 0.5878], ["C", "2a", 0.4534, 0.841, 0.7361], ["C", "2a", 0.4615, 0.3035, 0.7122], ["O", "2a", 0.1276, 0.9485, 0.5275], ["O", "2a", 0.2595, 0.8654, 0.0942], ["O", "2a", 0.223, 0.1368, 0.4045], ["O", "2a", 0.3567, 0.0376, 0.95], ["N", "2a", 0.0026, 0.0679, 0.1716], ["N", "2a", 0.2497, 0.6817, 0.8726], ["N", "2a", 0.3033, 0.2851, 0.6448], ["N", "2a", 0.4675, 0.929, 0.3198], ["H", "2a", 0.005, 0.2371, 0.8128], ["H", "2a", 0.067, 0.7568, 0.7127], ["H", "2a", 0.067, 0.7656, 0.364], ["H", "2a", 0.0762, 0.5932, 0.2875], ["H", "2a", 0.0356, 0.4017, 0.9806], ["H", "2a", 0.1497, 0.4161, 0.5041], ["H", "2a", 0.2572, 0.0907, 0.734], ["H", "2a", 0.3416, 0.8697, 0.6674], ["H", "2a", 0.3524, 0.5475, 0.0347], ["H", "2a", 0.4391, 0.5965, 0.5443], ["H", "2a", 0.5344, 0.7598, 0.6847], ["H", "2a", 0.5023, 0.7397, 0.9348], ["H", "2a", 0.4826, 0.7265, 0.2161], ["H", "2a", 0.4615, 0.4345, 0.2507]], "relaxed_in": "r²SCAN+rVV10", "starting_structure": "a measured one from the Crystallography Open Database"}, "values": {"electron_mass_mₑ": "over 50", "electron_masses_by_direction_mₑ": {"at 13° from c": "over 50", "along b": "over 50", "at 13° from the normal to the bc plane": "over 50"}, "electron_mass_within_layers_mₑ": "over 50", "electron_density_of_states_mass_mₑ": 15, "effective_density_of_conduction_states_at_300_K_per_cm3": 1.5e+21, "conduction_bottom_at": "zone-boundary point k = (0.5, 0, 0.5)", "distance_to_the_next_conduction_band_of_its_spin_eV": 0.0, "distance_to_the_conduction_bottom_of_the_other_spin_eV": 2.27, "hole_mass_mₑ": "over 50", "hole_masses_by_direction_mₑ": {"along b": 37, "at 5° from c": 39, "at 5° from the normal to the bc plane": "over 50"}, "hole_mass_within_layers_mₑ": 42, "hole_density_of_states_mass_mₑ": 9.5, "effective_density_of_valence_states_at_300_K_per_cm3": 7.4e+20, "valence_top_at": "zone-boundary point k = (0.5, 0, 0)", "distance_to_the_next_valence_band_of_its_spin_eV": 0.0, "distance_to_the_valence_top_of_the_other_spin_eV": 0.59}, "ground_state": {"method": "r²SCAN+rVV10", "program": "dft", "energy_above_hull_meV_per_atom": 204, "magnetic_order": "ferromagnetic", "kind_of_order_is_decided_in_this_method": false}, "notes_on_the_results": {"notes": ["Electrons, whose edge lies at the zone-boundary point k = (0.5, 0, 0.5): 90 mₑ at 13° from c, 110 along b and 500 at 13° from the normal to the bc plane, with a harmonic mean of 130. Within the layers the harmonic mean is 110. Their density-of-states mass, that of one band with both spins which would hold as many carriers as all their valleys do, is 15.3 mₑ. At the edge's own wavevector, the next band of its spin lies 0.03 eV higher. Among the states within 0.1 eV of the edge, that vertical distance falls to zero. The other spin's edge lies about 2.27 eV higher.", "Holes, whose edge lies at the zone-boundary point k = (0.5, 0, 0): 36.8 mₑ along b, 38.7 at 5° from c and 190 at 5° from the normal to the bc plane, with a harmonic mean of 52. Within the layers the mass runs from 36.8 mₑ along b to 50 along [101], with a harmonic mean of 42.5, or 42.4 with the heavier counted as 50. Their density-of-states mass, that of one band with both spins which would hold as many carriers as all their valleys do, is 9.55 mₑ. At the edge's own wavevector, the next band of its spin lies 0.04 eV lower. Among the states within 0.1 eV of the edge, that vertical distance falls to zero. The other spin's edge lies about 0.59 eV lower.", "HSE06 puts the valence top at zone-boundary point k = (0.5, 0.5, 0.5), so the holes' masses may differ from these.", "The gap of these bands, 1.84 eV, is well under HSE06's, 3.92, but HSE06 can overstate the gaps of such compounds, so either may be the nearer.", "A check of the slopes at some points suggests that the interpolation makes the holes about 8% too heavy.", "The remaining notes are on the crystal's structure and ground state.", "Its volume ends 7% smaller and its cell's b ends 6% shorter than in the measured structure from which it began. The calculation leaves out thermal and zero-point expansion.", "The magnetic order is undecided, since the lowest states are too close to rank with confidence. The spins lie 7.4 Å or more apart and hardly couple, so they would be paramagnetic at all but the lowest temperatures."], "on_the_method": {"known_error": "We have no test on magnets or on bands as narrow as its electrons' and holes', whose masses depend strongly on the functional, and whose real carriers often hop as small polarons."}}, "run_times": {"this_property": ["r²SCAN+rVV10 single point with band energies, 4 runs (70 atoms, 60 k-points, spin-polarised): from 81 s (bands at 26 k-points) to 8.7 min (bands at 320 k-points) on 16 vCPUs (AMD EPYC), summing to 19 min.", "BoltzTraP2, band interpolation and Boltzmann transport (70 atoms, 4 bands, 72 irreducible k-points): 2 s on 4 vCPUs (AMD EPYC).", "Together these used 5.1 vCPU-hours."]}}